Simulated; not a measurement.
{"material": "Pnma Pd₃B(001) on Pnma SrRuO₃(100)", "family": "joints between two conductors", "design": {"substrate": "SrRuO3", "film": "Pd3B", "fit": 1}, "method": "One abrupt interface between two stoichiometric slabs in vacuum, at 0 K, with the film strained to the substrate. Indices are on the axes of each space group's standard setting. Each crystal was relaxed beforehand in r²SCAN+rVV10 in VASP. The learned potential PET-MAD ranked its faces and endings, and with D3 chose the arrangement, and but for magnetic metals and some other magnets set the film's thinning and inner displacements and each slab's far face, which DFT holds as they are. r²SCAN+rVV10 in our DFT code (PAW, 480 eV, dipole correction) relaxed up to 6 Å on each side of the interface, and the same atoms of each slab alone, for up to three pairs of endings. The values are those of the pair with the highest work of separation less the cost of its two cuts, which is the potential's less what the bare slabs gain in DFT.", "check_against_measurements": {"summary": "The works were compared with published values for 30 pairs. The 6 pairs of solid elements, whose values rest on estimated surface energies, were 0.27 J/m² off (root mean square), but the 24 of a metal on a carbide, nitride or boride, mostly measured as liquid drops and then raised by 28% (the median by which the solid metals' calculated surface energies exceed their liquids' measured surface tensions), were 1.3 J/m² too high on average, and their differences hardly beat predicting none (1.15 against 1.26 J/m²). The work functions of 41 faces, nearly all of elements, were 0.31 eV off, and 0.11 eV too low on average. Works between other compounds, and the distance, are unchecked. About a fifth of the library was added after this comparison: most of its magnets, ordered alloys and semimetals, every crystal of over 24 atoms, and those with Pr, Nd or a noble gas.", "properties": {"work of separation": {"bar": "missed, with an error in a change of 1.18 J/m², against a bar of 0.45 and 1.44 for predicting no change", "least_change_taken_as_resolved": "1.45 J/m²"}, "contact potential": {"bar": "missed, with an error in a change of 0.41 eV, against a bar of 0.30 and 0.82 for predicting no change", "least_change_taken_as_resolved": "0.45 eV"}}}, "warnings": ["Nothing tests how far the two crystals would react in time, or whether this interface could be grown. Other faces, endings or oxygen contents can give very different values."], "substrate": {"formula": "SrRuO3", "space_group": "Pnma", "lattice_lengths_A": [5.531, 7.848, 5.568], "face": "(100)", "cells_in_the_ending": 1, "outer_planes_before_relaxing": "O₂, Sr₂Ru₂O₂ at 1.2 Å, O₂ at 2.4 Å, O₂ at 2.8 Å", "on_the_relaxed_bare_face": "each element's outermost atom lies at a depth of 0.0 Å for O, 1.0 Å for Sr and 1.0 Å for Ru", "bare_work_function_eV": 4.93}, "film": {"formula": "Pd3B", "space_group": "Pnma", "lattice_lengths_A": [5.474, 7.608, 4.852], "face": "(001)", "cells_in_the_ending": 1, "outer_planes_before_relaxing": "B, Pd₃ at 0.5 Å, Pd₃ at 1.3 Å, B at 1.8 Å", "on_the_relaxed_bare_face": "each element's outermost atom lies at a depth of 0.0 Å for Pd and 0.1 Å for B", "note": "The lattice lengths are the unstrained crystal's, and the bare levels the strained film's.", "bare_work_function_eV": 4.97}, "fit": "1 cell of Pd₃B(001) on 1 of SrRuO₃(100), with [100] along [001], in 43.7 Å² and 90 atoms; the film is strained by +3.1% and +1.7% in the plane and −2.6% along its normal", "values": {"work_of_separation_J_per_m2": 2.07, "shortest_distance_across_A": 1.35, "contact_potential_eV": 0.04}, "standard_errors": {}, "definitions": {"work_of_separation_J_per_m2": "The energy to part the interface into two relaxed slabs, with the film still strained.", "shortest_distance_across_A": "The shortest distance between an atom of the substrate and one of the film.", "contact_potential_eV": "The film's work function less the substrate's, on the bare faces that join."}, "search": ["the learned potential PET-MAD, with D3's dispersion, relaxed 48 placings of 3 pairs of endings, and has a work of separation of 2.56 J/m² for this one", "SrRuO₃ ends, before relaxing and in one cell of its face, in O₂, Sr₂Ru₂O₂ at 1.2 Å, O₂ at 2.4 Å, O₂ at 2.8 Å", "Pd₃B ends, before relaxing and in one cell of its face, in B, Pd₃ at 0.5 Å, Pd₃ at 1.3 Å, B at 1.8 Å", "in the search, ferromagnetic SrRuO₃ kept its bulk's structure throughout"], "other_endings": ["in the same DFT with SrRuO₃ ending in O, O at 0.3 Å, Sr₂Ru₂O₂ at 1.5 Å, O₂ at 2.8 Å (the cut goes through a plane of O₂, and leaves it partly filled, with O), which ranks 0.32 J/m² behind: contact potential −0.03 eV and work of separation 1.84 J/m², with a bare work function of 5.00 eV for SrRuO₃ and B–O nearest across (its joined cell's furthest atom, of O, moved 0.45 Å)", "in the same DFT with SrRuO₃ ending in SrRu₂O₂, O₂ at 1.2 Å, O₂ at 1.6 Å, Sr₂Ru₂O₂ at 2.8 Å (the cut goes through a plane of Sr₂Ru₂O₂, and leaves it partly filled, with SrRu₂O₂), which ranks 0.63 J/m² behind: contact potential +1.68 eV and work of separation 1.96 J/m², with a bare work function of 3.29 eV for SrRuO₃ and Pd–O nearest across (its joined cell's furthest atom, of B, moved 0.64 Å)"], "bonding": "shortest distance across 1.35 Å (B–O, the film's atom first); contacts within 1.17 times their covalent radii and 0.7 Å of both atoms' shortest: B–O 2.3 per nm² at 1.35 Å, Pd–O 2.3 per nm² at 2.09 Å, Pd–Ru 6.9 per nm² at 2.81–2.95 Å, Pd–Sr 4.6 per nm² at 3.37–3.41 Å", "structure": {"cell_A": [[5.568, 0.0, 0.0], [0.0, 7.848, 0.0], [0.0, 0.0, 38.4]], "symbols": "O O Sr O Ru Ru O Sr O O O O Sr O Ru Ru O Sr O O O O Sr O Ru Ru O Sr O O O O Sr O Ru Ru O Sr O O O O Sr O Ru Ru O Sr O O B Pd Pd Pd Pd Pd Pd B B Pd Pd Pd Pd Pd Pd B B Pd Pd Pd Pd Pd Pd B B Pd Pd Pd Pd Pd Pd B B Pd Pd Pd Pd Pd Pd B", "substrate_atoms": 50, "positions_from_the_learned_potential_A": [[1.23, 4.15, 6.72], [1.23, 7.62, 6.72], [5.55, 1.96, 7.82], [3.09, 5.89, 7.92], [2.78, 0.0, 7.94], [2.78, 3.92, 7.94], [2.48, 1.96, 7.96], [0.02, 5.89, 8.07], [4.34, 3.7, 9.17], [4.34, 0.23, 9.17], [1.55, 4.15, 9.49], [1.55, 7.62, 9.49], [2.8, 1.96, 10.59], [5.26, 5.89, 10.69], [0.0, 0.0, 10.71], [0.0, 3.92, 10.71], [0.31, 1.96, 10.73], [2.77, 5.89, 10.83], [4.01, 3.7, 11.93], [4.01, 0.23, 11.93], [1.23, 4.15, 12.25], [1.23, 7.62, 12.25], [5.55, 1.96, 13.35], [3.09, 5.89, 13.46], [2.78, 0.0, 13.48], [2.78, 3.92, 13.48], [2.48, 1.96, 13.5], [0.02, 5.89, 13.6], [4.34, 3.7, 14.7], [4.34, 0.23, 14.7], [1.55, 4.15, 15.02], [1.55, 7.62, 15.02], [2.8, 1.96, 16.12], [5.26, 5.89, 16.22], [0.0, 0.0, 16.24], [0.0, 3.92, 16.24], [0.31, 1.96, 16.26], [2.77, 5.89, 16.36], [4.01, 3.7, 17.46], [4.01, 0.23, 17.46], [1.23, 4.15, 17.79], [1.23, 7.62, 17.79], [5.55, 1.96, 18.88], [3.09, 5.89, 18.99], [2.78, 0.0, 19.01], [2.78, 3.92, 19.01], [2.48, 1.96, 19.03], [0.02, 5.89, 19.13], [4.34, 3.7, 20.23], [4.34, 0.23, 20.23], [0.95, 0.01, 31.52], [3.55, 3.94, 31.68], [5.06, 6.44, 31.65], [5.06, 1.44, 31.65], [2.32, 6.44, 31.09], [2.32, 1.43, 31.09], [0.76, 3.94, 30.95], [3.85, 0.01, 30.58], [2.62, 3.93, 29.89], [0.29, 0.01, 29.38], [4.26, 5.31, 29.31], [4.27, 2.56, 29.31], [1.49, 5.32, 28.65], [1.5, 2.55, 28.65], [3.1, 0.01, 28.61], [5.48, 3.93, 28.18], [1.14, 0.01, 27.42], [3.5, 3.93, 27.04], [5.11, 6.47, 26.97], [5.11, 1.4, 26.97], [2.34, 6.48, 26.3], [2.34, 1.39, 26.3], [0.72, 3.94, 26.23], [3.93, 0.01, 25.78], [2.69, 3.94, 25.1], [0.34, 0.01, 24.71], [4.27, 5.31, 24.63], [4.28, 2.58, 24.64], [1.53, 5.3, 23.94], [1.53, 2.56, 23.95], [3.09, 0.02, 23.81], [5.45, 3.94, 23.42], [1.11, 0.03, 22.73], [3.69, 3.96, 22.17], [5.11, 6.44, 22.34], [5.1, 1.46, 22.37], [2.22, 6.46, 21.52], [2.16, 1.41, 21.51], [0.91, 3.94, 21.56], [3.8, 0.01, 21.45]], "relaxed_positions_A": [[1.23, 4.15, 6.72], [1.23, 7.62, 6.72], [5.55, 1.96, 7.82], [3.09, 5.89, 7.92], [2.78, 0.0, 7.94], [2.78, 3.92, 7.94], [2.48, 1.96, 7.96], [0.02, 5.89, 8.07], [4.34, 3.7, 9.17], [4.34, 0.23, 9.17], [1.55, 4.15, 9.49], [1.55, 7.62, 9.49], [2.8, 1.96, 10.59], [5.26, 5.89, 10.69], [0.0, 0.0, 10.71], [0.0, 3.92, 10.71], [0.31, 1.96, 10.73], [2.77, 5.89, 10.83], [4.01, 3.7, 11.93], [4.01, 0.23, 11.93], [1.23, 4.15, 12.25], [1.23, 7.62, 12.25], [5.55, 1.96, 13.35], [3.09, 5.89, 13.46], [2.78, 0.0, 13.48], [2.78, 3.92, 13.48], [2.48, 1.96, 13.5], [0.02, 5.89, 13.6], [4.36, 3.71, 14.65], [4.36, 0.2, 14.65], [1.56, 4.12, 15.02], [1.55, 7.64, 15.06], [2.75, 1.99, 16.11], [5.27, 5.87, 16.24], [-0.05, -0.01, 16.27], [-0.04, 3.91, 16.24], [0.24, 1.95, 16.25], [2.72, 5.85, 16.39], [4.01, 3.75, 17.38], [3.85, 0.17, 17.33], [1.16, 4.05, 17.84], [1.04, 7.68, 17.92], [5.42, 2.03, 18.84], [2.84, 5.87, 18.98], [2.67, -0.01, 19.0], [2.6, 3.91, 19.23], [2.44, 1.95, 19.09], [-0.19, 5.77, 19.0], [4.23, 3.81, 20.17], [4.46, 0.07, 19.98], [0.98, 0.02, 31.52], [3.59, 3.95, 31.67], [5.1, 6.45, 31.65], [5.1, 1.45, 31.65], [2.36, 6.45, 31.09], [2.36, 1.44, 31.09], [0.8, 3.95, 30.95], [3.88, 0.02, 30.57], [2.65, 3.95, 29.89], [0.33, 0.02, 29.38], [4.3, 5.32, 29.31], [4.3, 2.58, 29.31], [1.53, 5.34, 28.65], [1.53, 2.56, 28.65], [3.13, 0.02, 28.61], [5.51, 3.95, 28.17], [1.18, 0.02, 27.42], [3.54, 3.95, 27.04], [5.14, 6.48, 26.97], [5.14, 1.41, 26.97], [2.37, 6.48, 26.31], [2.37, 1.41, 26.31], [0.77, 3.95, 26.23], [3.98, 0.02, 25.79], [2.73, 3.95, 25.12], [0.4, 0.03, 24.71], [4.33, 5.31, 24.62], [4.33, 2.58, 24.63], [1.58, 5.33, 23.95], [1.58, 2.57, 23.96], [3.16, 0.03, 23.86], [5.55, 3.94, 23.42], [1.19, 0.03, 22.72], [3.82, 3.96, 22.21], [5.15, 6.48, 22.33], [5.15, 1.43, 22.34], [2.29, 6.51, 21.54], [2.29, 1.4, 21.55], [1.04, 3.97, 21.57], [3.97, 0.03, 21.23]], "largest_force_eV_per_A": 0.07}, "run_times": ["structure search with the learned potential PET-MAD and D3 (90 atoms): 183 s on 16 vCPUs (Intel Xeon).", "r²SCAN+rVV10 relaxation of a slab in our DFT code, 8 runs (40 to 90 atoms): 42 to 2,119 s each on 16 vCPUs (AMD EPYC, Intel Xeon).", "r²SCAN+rVV10 single point of a slab in our DFT code, 7 runs (40 to 90 atoms): 38 to 480 s each on 16 vCPUs (AMD EPYC, Intel Xeon)."]}